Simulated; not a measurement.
{"formula": "Li2Te", "space_group": "Fm-3m", "property": "relaxed structure and formation energy", "method": {"name": "r²SCAN", "program": "dft", "known_error": "On compounds other than oxides and halides in our tests, it missed measured formation enthalpies by 0.06 eV per atom and volumes by 1.6% on average. Its competing phases and elements may have used any of our builds. Put on one zero, their energies agreed within 0.13 meV per atom in nine of ten, but about one magnetic run in fifty ended in another state."}, "notes": ["A learned potential took the relaxation's first steps, and DFT finished it. No distortion of lower symmetry was looked for, except any that an order of spins or orbitals brings, so the crystal may be unstable against one.", "The values with spin–orbit coupling rest on a further run, with no atom moved. All the others leave it out.", "The hull is built from a list of measured and predicted phases of these elements, in the same method. Most of those were relaxed by a learned potential and then loosely by DFT, which in a few left the potential's cell as it was.", "The formation energy is relative to bcc Li and trigonal Te.", "The gap in r²SCAN is typically 20 to 30% too narrow, by our tests.", "With spin–orbit coupling a gap in r²SCAN is usually too narrow, so it needn't be nearer the real one than the gap without."], "caution": "Some of these results are doubtful; see the notes after them.", "values": {"formation_energy_eV_per_atom": -1.196, "energy_above_hull_meV_per_atom": 0, "cohesive_energy_eV_per_atom": 3.0, "band_gap_eV": 2.94, "gap_is_direct": false, "least_direct_gap_eV": 3.83, "density_g_per_cm3": 3.4, "volume_Å3_per_atom": 23.01, "magnetic_order": "none", "formation_energy_with_spin_orbit_eV_per_atom": -1.188, "band_gap_with_spin_orbit_eV": 2.68, "least_direct_gap_with_spin_orbit_eV": 3.57, "dimensions_of_bonding": 3, "is_polar": false, "nearest_neighbours_Å": {"Li–Te": 2.82}, "neighbours": {"Li": "4 Te at 2.82 Å [LiTe₄ tetrahedron]", "Te": "8 Li at 2.82 Å [TeLi₈ cube]"}, "shortest_distances_of_other_pairs_Å": {"Li–Li": 3.26}, "lowest_mixture_of_other_formulas": [{"formula": "Li5Te3", "space_group": "I4/mcm", "share_of_atoms": 0.667, "formation_energy_eV_per_atom": -1.01, "structure_is_by_analogy": true}, {"formula": "Li3Te", "space_group": "P6_3/mmc", "share_of_atoms": 0.333, "formation_energy_eV_per_atom": -0.803, "structure_is_from": "the Materials Project"}], "energy_above_that_mixture_meV_per_atom": -254}, "measured": ["Measured at an unlisted temperature: a = 6.504 Å (Zintl et al., Zeitschrift für Elektrochemie und angewandte physikalische Chemie 40, 588, 1934; COD 1010875). Cells that old were often given in kX units, and so may be 0.2% too short. The relaxed volume is 0.4% larger.", "The measured melting point is 1477 K, by thermal analysis and visual observation (assessed by the Alloy Phase Diagram Program).", "Measured: cohesive energy 2.97 eV per atom (heats of formation).", "Measured: density 3.39 g/cm³ (fluorite, X-ray).", "Measured: formation enthalpy -85 kcal/mol (298 K).", "Measured: formation enthalpy -355.64 kJ/mol (298.15 K).", "Measured: volume 22.93 Å³/atom (diffraction)."], "structure": {"cell": {"a": 6.512}, "sites": [["Li", "8c", 0.25, 0.25, 0.25], ["Te", "4a", 0, 0, 0]], "relaxed_in": "r²SCAN", "before_relaxation": {"source": "a measured one from the Crystallography Open Database", "space_group": "Fm-3m", "cell": {"a": 6.504}, "sites": [["Li", "8c", 0.25, 0.25, 0.25], ["Te", "4a", 0, 0, 0]]}}, "notes_on_the_results": {"notes": ["Through its 4 Te, Li shares edges with 6 Li, and corners with 16 Li (Li–Te–Li 109 to 180°).", "Learned potentials relaxed some other structures of this formula and put them higher, and DFT didn't calculate them, so one may still be lower. The nearest are in space groups Pnma and P6_3/mmc, and are estimated to lie about 50 and 110 meV per atom higher.", "The relaxed crystal is itself among the listed phases, one from the Materials Project, and the Materials Project or the COD lists a sample in its space group.", "No moments survive from a start with parallel spins.", "The band gap is indirect, from Γ to X. The least direct gap lies at Γ."]}, "run_times": {"relaxation_and_ground_state": ["r²SCAN single point, 3 runs (3 atoms): from 2 s (8×8×8 k-mesh) to 3 s (5×5×5 k-mesh, spin-polarised) on 4 vCPUs, summing to 7 s.", "r²SCAN relaxation (3 atoms, 5×5×5 k-mesh, 4 steps): 5 s on 4 vCPUs (Intel Xeon Platinum 8488C).", "r²SCAN single point with band energies, 3 runs (3 atoms, 5×5×5 k-mesh): from 2 s (bands at 11 k-points) to 4 s (bands at 47 k-points) on 4 vCPUs, summing to 9 s.", "r²SCAN+SOC single point with band energies (3 atoms, 5×5×5 k-mesh, bands at 9 k-points): 4 s on 4 vCPUs (Intel Xeon 6975P-C).", "r²SCAN+SOC single point with band energies (3 atoms, 5×5×5 k-mesh, with a search for the band edges over many further k-points): 8 s on 16 vCPUs (Intel Xeon).", "Together these used 3.8 vCPU-minutes."]}}